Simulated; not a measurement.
{"formula": "RbBr2F", "space_group": "P4/mmm", "property": "band gap", "method": {"name": "HSE06, without phonons or spin–orbit coupling, but for the values that name the coupling", "program": "dft", "known_error": "In our tests on 150 semiconductors to which it gave 1 to 4 eV, HSE06 missed the measured gap by 0.3 eV on average, and was up to about 1 eV too narrow in ionic ones."}, "structure": {"cell": {"a": 3.97, "c": 7.303}, "sites": [["Rb", "1a", 0, 0, 0], ["Br", "2h", 0.5, 0.5, 0.3385], ["F", "1c", 0.5, 0.5, 0]], "relaxed_in": "r²SCAN+rVV10", "starting_structure": "a calculated one, made by putting other elements into a structure from the Materials Project or the Crystallography Open Database and relaxing it with the learned potential PET-OMat"}, "values": {"band_gap_eV": 2.76, "gap_type": "indirect", "valence_top_at": "R", "conduction_bottom_at": "Z", "least_direct_gap_eV": 2.89, "least_direct_gap_at": "Z", "band_gap_with_spin_orbit_eV": 2.71}, "ground_state": {"method": "r²SCAN+rVV10", "program": "dft", "energy_above_hull_meV_per_atom": 5, "band_gap_eV": 1.79, "magnetic_order": "none"}, "notes_on_the_results": {"notes": ["The gap with spin–orbit coupling is HSE06's, less the 0.05 eV that the coupling takes from the gap in r²SCAN on this structure.", "In r²SCAN the coupling makes the gap direct."]}, "run_times": {"this_property": ["HSE06 single point with band energies (4 atoms, 72 k-points, bands at 2 k-points): 6 s on 16 vCPUs (Intel Xeon).", "r²SCAN single point, 2 runs (4 atoms): 2 s (72 k-points) and 4 s (384 k-points) on 4 vCPUs (AMD EPYC).", "r²SCAN single point with band energies, 3 runs (4 atoms, 72 k-points): from 3 s (bands at 18 k-points) to 5 s (bands at 72 k-points) on 4 vCPUs (AMD EPYC), summing to 12 s.", "r²SCAN+SOC single point with band energies (4 atoms, 72 k-points, with a search for the band edges over many further k-points): 7 s on 16 vCPUs (Intel Xeon).", "Together these used 4.7 vCPU-minutes.", "Of these, the runs added for a study of the band edges with spin–orbit coupling (methods run: r²SCAN, r²SCAN+SOC) used 3.1 vCPU-minutes.", "A calculation may also rest on runs that weren't added for it."]}}